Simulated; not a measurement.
{"formula": "TiC", "space_group": "Fm-3m", "property": "a first look at the mean thermal expansion and, from orthorhombic up, each axis's", "method": {"name": "quasi-harmonic phonons in a learned potential, starting from the crystal as relaxed in r²SCAN", "program": "the learned potential PET-OMAD", "settings": {"potential": "PET-OMAD"}, "run_in": "PET-OMAD", "by_quantity": ["bulk modulus: PET-OMAD, Reuss's bound at 300 K, on a structure that the potential relaxed and DFT didn't", "Grüneisen parameter, linear thermal expansion: PET-OMAD, quasi-harmonic to first order, on a structure that the potential relaxed and DFT didn't, at 300 K", "heat capacity: PET-OMAD, quasi-harmonic to first order, at constant pressure, on a structure that the potential relaxed and DFT didn't, at 300 K", "mean linear thermal expansion: PET-OMAD, quasi-harmonic to first order, on a structure that the potential relaxed and DFT didn't"], "in_general": "The potential, not DFT, relaxes the crystal, whose phonons are calculated with it pulled and pushed. Grüneisen's relation gives the expansion, at the volume of 0 K. A potential's phonons can change erratically with strain. Which axis expands most is often wrong. The potential gives the forces and stresses. Our own scripts relax the crystal and take its compliance and force constants by finite differences, phonopy interpolates those, and the scripts sum over the modes.", "caveats": ["This first-order formula was chosen here over the full quasi-harmonic one because it matched measured expansions better, and this crystal may have been among those compared."]}, "values": {"mean_linear_thermal_expansion_at_300_K_by_a_learned_potential_in_10⁻⁶/K": 5.4, "mean_linear_thermal_expansion_from_300_to_1000_K_by_a_learned_potential_in_10⁻⁶/K": 6.8, "mean_Grüneisen_parameter_at_300_K_by_a_learned_potential": 1.38, "thermal_pressure_coefficient_at_300_K_by_a_learned_potential_in_MPa/K": 4.07, "Reuss_bulk_modulus_at_300_K_by_a_learned_potential_in_GPa": "246.4 (and 257.0 at 0 K without vibrations)", "heat_capacity_at_constant_pressure_at_300_K_by_a_learned_potential_in_J/(K·mol_of_atoms)": 17.8, "thermal_expansion_along_a_at_300_K_by_a_learned_potential_in_10⁻⁶/K": 5.4, "thermal_expansion_along_b_at_300_K_by_a_learned_potential_in_10⁻⁶/K": 5.4, "thermal_expansion_along_c_at_300_K_by_a_learned_potential_in_10⁻⁶/K": 5.4}, "structure": {"cell": {"a": 4.328}, "sites": [["Ti", "4a", 0, 0, 0], ["C", "4b", 0.5, 0.5, 0.5]], "relaxed_in": "r²SCAN", "starting_structure": "a measured one from the Crystallography Open Database"}, "notes_on_the_results": {"notes": ["Thermal expansion, quasi-harmonic to first order, in the learned potential PET-OMAD, which learned PBEsol. The potential itself relaxed the crystal, to 9.89 Å³ per atom, and every value here is for that structure, which DFT didn't relax. The phonons are on a dense mesh, with the crystal pulled and pushed a little. It leaves out electrons, spins, defects, melting and other changes of phase, and any anharmonicity beyond the modes' shift with strain.", "At 300 K the mean linear coefficient is 5.4 × 10⁻⁶/K. The mean coefficient is 1.4 at 100 K, 4.0 at 200 K, 6.2 at 400 K, 6.7 at 500 K, 7.1 at 700 K, 7.3 at 1000 K and 7.4 at 1300 K, and averages 6.8 from 300 to 1000 K. The modes and the stiffness are kept as at 0 K, so a real crystal's coefficient usually rises further when hot.", "At 300 K the coefficient is the mean Grüneisen parameter, 1.38, times the heat capacity, 2.95 J/(K cm³), over three times the bulk modulus, 249.2 GPa by Reuss's bound, all at the volume that zero-point motion gives at 0 K. The first two multiply to the thermal pressure coefficient, by which the pressure rises at fixed volume: 4.07 MPa/K.", "The lower half of the modes, at 271 cm⁻¹ on average and with 96% of their kinetic energy on Ti, have a Grüneisen parameter of 1.41, and add 3.4 × 10⁻⁶/K to the mean coefficient. For the upper half (575 cm⁻¹, 96% on C) those are 1.34 and 2.1.", "Zero-point motion changes the static crystal's volume by +0.67%, and warming to 300 K by a further +0.24%. That takes the bulk modulus from the static crystal's 257.0 GPa to 246.4. The heat capacity at 300 K is 17.7 J/(K·mol of atoms) at constant volume, and 17.8 at constant pressure."]}, "run_times": {"this_calculation": ["The learned potential PET-OMAD, relaxation (2 atoms): 14 s on 4 vCPUs (AMD EPYC).", "The learned potential PET-OMAD, relaxation, and quasi-harmonic phonons in supercells (2-atom unit cell): 31 s on 4 vCPUs (AMD EPYC).", "Together these used 3.0 vCPU-minutes."]}}